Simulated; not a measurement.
{"formula": "Nb3AlC2", "space_group": "P6_3/mmc", "property": "surface energy and work function", "of": {"face": "(1 0 -1 0)", "termination": "0.5 Al (out of NbAl), with Nb (out of NbC) at 0.90 Å, C (out of NbC) at 1.80 Å, NbAl0.5 (out of NbAl) at 2.70 Å and NbC at 3.59 Å beneath it as cut"}, "method": {"name": "r²SCAN on a slab", "program": "dft", "known_error": "In our r²SCAN tests, work functions were 0.2 eV too low on average and up to 0.7 (37 faces of 16 crystals), and five elements' mean surface energies within 21% of measurement; compounds' are untested."}, "notes": ["The surface stress is rough: in our test on one face of a metal, it went from 0.8 to 1.9 N/m with the mesh and the thickness.", "The cut isn't flat, but goes round some atoms.", "The cut breaks 33.4 Nb–Nb (3.11 to 3.13 Å), 13.4 Nb–C (2.18 to 2.23 Å), 6.7 Al–Al (3.11 Å) and 6.7 Nb–Al (2.87 Å) bonds per nm², for the two new faces together.", "The slab is bare and stoichiometric. A learned potential (PET-OMat) chose its cut and starting positions, from which r²SCAN relaxed it. A reconstruction may have been missed, and no other thickness was tried."], "structure": {"cell": {"a": 3.113, "c": 19.222}, "sites": [["Nb", "2a", 0, 0, 0], ["Nb", "4f", "1/3", "2/3", 0.1335], ["Al", "2b", 0, 0, 0.25], ["C", "4f", "1/3", "2/3", 0.5688]], "relaxed_in": "r²SCAN", "starting_structure": "a calculated one from the Materials Project", "slab": {"atoms": 48, "thickness_A": 10.8, "surface_cell": {"a": 3.11, "b": 19.22, "gamma": 90.0}}}, "values": {"surface_energy_J_per_m2": 2.15, "work_function_eV": 3.95, "tensile_surface_stress_averaged_over_directions_N_per_m": 1.4, "outer_atoms_move_out_from_slab_middle_A": {"Al": -0.24}}, "ground_state": {"method": "r²SCAN", "program": "dft", "energy_above_hull_meV_per_atom": 0, "magnetic_order": "none"}, "run_times": {"this_property": ["The learned potential PET-OMat, first guess at the structure, which DFT may not use (12 atoms): 8 s on 4 vCPUs (Intel Xeon).", "The learned potential PET-OMat, screening and relaxations of candidate slabs, 4 runs: from 33 s (at most 112 atoms, 1 face) to 2.1 min (at most 112 atoms, 13 faces) on 16 vCPUs, summing to 5.5 min.", "r²SCAN relaxation in a fixed cell (48 atoms, 24 k-points, cell with vacuum, 7 steps): 67 s on 16 vCPUs (Intel Xeon).", "r²SCAN single point (48 atoms, 54 k-points, cell with vacuum): 41 s on 16 vCPUs (AMD EPYC).", "r²SCAN single point, 2 runs (12 atoms, 1,350 k-points): 57 to 71 s each on 4 vCPUs (Intel Xeon 6975P-C).", "r²SCAN relaxation in a fixed cell, 2 runs (cell with vacuum, 5 steps): 11 s (12 atoms, 144 k-points) and 2.6 min (48 atoms, 24 k-points) on 16 vCPUs.", "r²SCAN single point, 2 runs (12 atoms): 21 s (324 k-points, cell with vacuum) and 22 s (1,296 k-points) on 4 vCPUs (AMD EPYC).", "r²SCAN single point (48 atoms, 54 k-points, cell with vacuum): 1.7 min on 16 vCPUs (AMD EPYC).", "Together these used 3.3 vCPU-hours.", "These runs were for 3 cuts of its faces together."]}}